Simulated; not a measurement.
{"formula": "Ti7TaN8", "space_group": "Fm-3m", "property": "phonon spectrum", "method": {"name": "harmonic phonons by finite displacements in r²SCAN", "program": "The DFT code for the forces and phonopy 4.13 for the interpolation, with our own scripts for the force constants and sums", "known_error": "In our tests on crystals that r²SCAN makes metals without moments, the entropy at 298 K was typically 2% from the measured one and at worst 13% too low (13 crystals), the highest optical frequency at Γ, without any longitudinal shift, typically 4% and at worst 14% (14), and the zone's boundary wasn't tested."}, "notes": ["The force constants are from frozen waves at 3 distinct wavevectors, on a superlattice that is at least 12 Å across.", "The electrons are smeared by 0.15 eV, which weakens any anomaly that comes from the Fermi surface.", "The sums over the modes are given whether or not the crystal survives to each temperature, and leave out anharmonicity, thermal expansion and the electrons' part.", "The k-points can move a metal's low modes far: in our tests a denser mesh raised one by half in one metal, and made a large imaginary one real in another.", "An instability that the Fermi surface causes between the calculated wavevectors could be missed, as could a weak one to a uniform strain.", "The Debye temperature is that of a Debye spectrum with the same mean frequency, and can lie far from the usual one, which rests on the sound waves.", "The dispersion's lines are in the reciprocal axes of the conventional cell, and run from Γ up to the wave that doubles the primitive cell. A point with * is interpolated, which is least sure for the lowest branches, and can make a real mode imaginary.", "The values leave out spin–orbit coupling."], "values": {"has_imaginary_modes": false, "highest_frequency_cm-1": 628, "optical_frequencies_at_gamma_cm-1": [135, 135, 135, 172, 172, 177, 177, 177, 193, 193, 193, 228, 233, 233, 233, 253, 253, 253, 282, 282, 282, 510, 510, 510, 521, 521, 521, 531, 531, 531, 532, 532, 532, 537, 537, 537, 566, 566, 566, 572, 572, 572, 590, 590, 619], "frequencies_at_zone_boundary_cm-1": {"L": [116, 116, 132, 175, 175, 175, 175, 187, 201, 201, 207, 207, 210, 219, 219, 219, 250, 250, 261, 268, 268, 277, 277, 285, 527, 529, 529, 529, 530, 530, 537, 537, 538, 538, 544, 544, 545, 546, 552, 552, 552, 552, 564, 564, 593, 593, 598, 598], "X": [117, 117, 140, 142, 171, 177, 177, 197, 197, 214, 214, 223, 223, 232, 236, 248, 252, 254, 254, 255, 266, 266, 279, 279, 500, 505, 505, 509, 509, 518, 518, 524, 524, 526, 526, 526, 528, 545, 545, 546, 550, 556, 561, 570, 570, 591, 596, 628]}, "dispersion_cm-1": {"(ζ, 0, 0)": {"ζ = 0": [0, 0, 0, 135, 135, 135, 172, 172, 177, 177, 177, 193, 193, 193, 228, 233, 233, 233, 253, 253, 253, 282, 282, 282, 510, 510, 510, 521, 521, 521, 531, 531, 531, 532, 532, 532, 537, 537, 537, 566, 566, 566, 572, 572, 572, 590, 590, 619], "ζ = 1/2*": [101, 101, 124, 150, 150, 163, 177, 184, 184, 190, 195, 205, 213, 213, 234, 234, 239, 239, 251, 255, 267, 267, 279, 279, 510, 510, 519, 522, 522, 528, 528, 530, 530, 530, 536, 536, 536, 545, 554, 554, 554, 561, 562, 570, 570, 593, 594, 619], "ζ = 1": [117, 117, 140, 142, 171, 177, 177, 197, 197, 214, 214, 223, 223, 232, 236, 248, 252, 254, 254, 255, 266, 266, 279, 279, 500, 505, 505, 509, 509, 518, 518, 524, 524, 526, 526, 526, 528, 545, 545, 546, 550, 556, 561, 570, 570, 591, 596, 628]}, "(ζ, ζ, 0)": {"ζ = 0": [0, 0, 0, 135, 135, 135, 172, 172, 177, 177, 177, 193, 193, 193, 228, 233, 233, 233, 253, 253, 253, 282, 282, 282, 510, 510, 510, 521, 521, 521, 531, 531, 531, 532, 532, 532, 537, 537, 537, 566, 566, 566, 572, 572, 572, 590, 590, 619], "ζ = 1/2*": [110, 125, 128, 156, 178, 186, 190, 191, 197, 198, 205, 209, 210, 217, 223, 239, 248, 249, 258, 262, 267, 269, 272, 275, 512, 522, 523, 524, 527, 528, 529, 530, 532, 535, 536, 543, 544, 546, 551, 552, 558, 559, 560, 563, 573, 593, 596, 616], "ζ = 1": [117, 117, 140, 142, 171, 177, 177, 197, 197, 214, 214, 223, 223, 232, 236, 248, 252, 254, 254, 255, 266, 266, 279, 279, 500, 505, 505, 509, 509, 518, 518, 524, 524, 526, 526, 526, 528, 545, 545, 546, 550, 556, 561, 570, 570, 591, 596, 628]}, "(ζ, ζ, ζ)": {"ζ = 0": [0, 0, 0, 135, 135, 135, 172, 172, 177, 177, 177, 193, 193, 193, 228, 233, 233, 233, 253, 253, 253, 282, 282, 282, 510, 510, 510, 521, 521, 521, 531, 531, 531, 532, 532, 532, 537, 537, 537, 566, 566, 566, 572, 572, 572, 590, 590, 619], "ζ = 1/4*": [89, 89, 121, 141, 141, 177, 177, 182, 182, 182, 184, 207, 207, 208, 234, 234, 244, 248, 258, 258, 260, 266, 266, 278, 519, 519, 521, 524, 526, 526, 534, 534, 537, 537, 538, 538, 539, 544, 544, 558, 558, 562, 568, 568, 573, 595, 595, 613], "ζ = 1/2": [116, 116, 132, 175, 175, 175, 175, 187, 201, 201, 207, 207, 210, 219, 219, 219, 250, 250, 261, 268, 268, 277, 277, 285, 527, 529, 529, 529, 530, 530, 537, 537, 538, 538, 544, 544, 545, 546, 552, 552, 552, 552, 564, 564, 593, 593, 598, 598]}}, "density_of_states": {"bin_width_cm-1": 40, "percent_of_modes": [0, 0, 3, 5, 12, 13, 17, 1, 0, 0, 0, 0, 6, 31, 11, 2]}, "mean_frequency_cm-1": 378, "mean_frequency_by_element_cm-1": {"Ti": 238, "Ta": 138, "N": 531}, "debye_temperature_of_the_mean_frequency_K": 726, "widest_gap_cm-1": 215, "branch_groups": [{"branches": 24, "range_cm-1": [0, 285], "kinetic_energy_percent": {"Ti": 83, "Ta": 12}}, {"branches": 24, "range_cm-1": [500, 628], "kinetic_energy_percent": {"N": 95}}], "zero_point_energy_meV_per_atom": 70.4, "vibrational_free_energy_meV_per_atom": {"50 K": 70, "100 K": 69, "200 K": 63, "298 K": 49, "600 K": -29, "1000 K": -186}, "vibrational_entropy_J_per_K_mol_atoms": {"50 K": 0.5, "100 K": 3.1, "200 K": 10.1, "298 K": 16.7, "600 K": 31.5, "1000 K": 43.7}, "isochoric_heat_capacity_J_per_K_mol_atoms": {"50 K": 1.6, "100 K": 6.5, "200 K": 14.2, "298 K": 18.6, "600 K": 23.0, "1000 K": 24.2}, "isochoric_specific_heat_at_298_K_J_per_g_K": 0.474, "mean_on_site_force_constant_N_per_m": {"Ti": 178, "Ta": 259, "N": 238}, "rms_displacement_along_one_axis_at_298_K_Å": {"Ti": 0.06, "Ta": 0.052, "N": 0.057}, "rms_displacement_along_one_axis_at_0_K_Å": {"Ti": 0.04, "Ta": 0.027, "N": 0.049}}, "structure": {"cell": {"a": 8.513}, "sites": [["Ti", "4a", 0, 0, 0], ["Ti", "24d", 0, 0.25, 0.25], ["Ta", "4b", 0.5, 0.5, 0.5], ["N", "8c", 0.25, 0.25, 0.25], ["N", "24e", 0.2483, 0, 0]], "relaxed_in": "r²SCAN", "starting_structure": "an ordered model of a disordered alloy, made by putting other elements into a structure from the Materials Project or the Crystallography Open Database and relaxing it with the learned potential PET-OMat"}, "ground_state": {"method": "r²SCAN", "program": "dft", "energy_above_hull_meV_per_atom": 30, "magnetic_order": "none"}, "notes_on_the_results": {"notes": ["The zone's boundary is listed only where a wave doubles the cell. The softest mode there has 93% of its kinetic energy on Ta, and moves the atoms mostly across the wavevector. Ta moves furthest."]}, "run_times": {"this_property": ["r²SCAN single point (16 atoms, 8×8×8 k-mesh): 12 s on 4 vCPUs (AMD EPYC).", "r²SCAN single point, 17 runs: from 32 s (16 atoms, 8×8×8 k-mesh) to 1.8 min (32 atoms, 256 k-points) on 16 vCPUs (AMD EPYC), summing to 18 min.", "phonopy, phonon spectrum and thermal properties from given force constants (16 atoms): 2 s on 4 vCPUs (AMD EPYC).", "phonopy, phonon density of states from given force constants (16 atoms): 2 s on 4 vCPUs (AMD EPYC).", "phonopy, phonon dispersion from given force constants (16 atoms): 2 s on 4 vCPUs (AMD EPYC).", "Together these used 4.9 vCPU-hours."]}}